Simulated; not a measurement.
{"series": "Responses to fields and strains: Fluorite oxides with 2 Ce on cation sites, in a cell of 32 formula units, as a (001) film at -2% strain", "what_changes": "the host", "about": "These values are gathered from the members' own records, and the series may have further members that aren't given here. A pair of members is compared in the methods that have both. The methods disagree on it if two put it in opposite orders, each by more than any stated margin, and it's otherwise too close to tell if one is within that margin. Signs are counted likewise. A percentage is null where the mean size is within the margin. Agreement between methods doesn't show that they're right.", "quantities": [{"quantity": "the polar phase's static permittivity normal to the film", "methods_and_checks": ["DFT, for one domain at 0 K, from structures that the learned potential PET-MAD proposed. Each functional has its own relaxations. Against measurements, the static permittivity of stress-free cells in r²SCAN+rVV10 had errors of −31 to +145% (8 values) in HfO2 and its alloys and −11 to +27% (6 values) in ZrO2 and its alloys."], "members": [{"member": "Hf0.5Zr0.5O2", "r²SCAN+rVV10": 24.7, "r²SCAN": 25.2, "PBEsol": 25.7, "LDA": 24.5}, {"member": "HfO2", "r²SCAN+rVV10": 22.1, "r²SCAN": 22.6, "PBEsol": 23.1, "LDA": 22.0}, {"member": "ZrO2", "r²SCAN+rVV10": 28.0, "r²SCAN": 28.6, "PBEsol": 28.9, "LDA": 27.6}], "agreement": {"margin": 0.3, "all methods": {"on_each_member's_sign": {"agree": 3, "disagree": 0}, "on_each_pair's_order": {"agree": 3, "disagree": 0}}, "r²SCAN against r²SCAN+rVV10": {"on_each_member's_sign": {"agree": 3, "disagree": 0}, "on_each_pair's_order": {"agree": 3, "disagree": 0}, "mean_difference": 0.533, "mean_absolute_difference_as_percent_of_the_mean_size": 2.1, "mean_absolute_difference_in_changes_between_members_as_percent_of_their_mean_size": 1.7}, "PBEsol against r²SCAN+rVV10": {"on_each_member's_sign": {"agree": 3, "disagree": 0}, "on_each_pair's_order": {"agree": 3, "disagree": 0}, "mean_difference": 0.967, "mean_absolute_difference_as_percent_of_the_mean_size": 3.9, "mean_absolute_difference_in_changes_between_members_as_percent_of_their_mean_size": 1.7}, "LDA against r²SCAN+rVV10": {"on_each_member's_sign": {"agree": 3, "disagree": 0}, "on_each_pair's_order": {"agree": 3, "disagree": 0}, "mean_difference": -0.233, "mean_absolute_difference_as_percent_of_the_mean_size": 0.9, "mean_absolute_difference_in_changes_between_members_as_percent_of_their_mean_size": 5.1}}}, {"quantity": "the polar phase's e33, in C/m²", "methods_and_checks": ["DFT, for one domain at 0 K, from structures that the learned potential PET-MAD proposed. Each functional has its own relaxations. Signs are for an axis along the polarisation, as counted from the fluorite structure. This quantity wasn't checked against measurements in HfO2 or ZrO2."], "members": [{"member": "Hf0.5Zr0.5O2", "r²SCAN+rVV10": -0.99, "r²SCAN": -0.78, "PBEsol": -0.91, "LDA": -1.15}, {"member": "HfO2", "r²SCAN+rVV10": -0.91, "r²SCAN": -0.74, "PBEsol": -0.84, "LDA": -1.03}, {"member": "ZrO2", "r²SCAN+rVV10": -1.11, "r²SCAN": -0.86, "PBEsol": -1.01, "LDA": -1.32}], "agreement": {"margin": 0.015, "all methods": {"on_each_member's_sign": {"agree": 3, "disagree": 0}, "on_each_pair's_order": {"agree": 3, "disagree": 0}}, "r²SCAN against r²SCAN+rVV10": {"on_each_member's_sign": {"agree": 3, "disagree": 0}, "on_each_pair's_order": {"agree": 3, "disagree": 0}, "mean_difference": 0.21, "mean_absolute_difference_as_percent_of_the_mean_size": 20.9, "mean_absolute_difference_in_changes_between_members_as_percent_of_their_mean_size": 40.0}, "PBEsol against r²SCAN+rVV10": {"on_each_member's_sign": {"agree": 3, "disagree": 0}, "on_each_pair's_order": {"agree": 3, "disagree": 0}, "mean_difference": 0.0833, "mean_absolute_difference_as_percent_of_the_mean_size": 8.3, "mean_absolute_difference_in_changes_between_members_as_percent_of_their_mean_size": 15.0}, "LDA against r²SCAN+rVV10": {"on_each_member's_sign": {"agree": 3, "disagree": 0}, "on_each_pair's_order": {"agree": 3, "disagree": 0}, "mean_difference": -0.163, "mean_absolute_difference_as_percent_of_the_mean_size": 16.3, "mean_absolute_difference_in_changes_between_members_as_percent_of_their_mean_size": 45.0}}}, {"quantity": "the polar phase's d33 with its plane clamped, in pm/V", "methods_and_checks": ["DFT, for one domain at 0 K, from structures that the learned potential PET-MAD proposed. Each functional has its own relaxations. Signs are for an axis along the polarisation, as counted from the fluorite structure. This quantity wasn't checked against measurements in HfO2 or ZrO2."], "members": [{"member": "Hf0.5Zr0.5O2", "r²SCAN+rVV10": -2.44, "r²SCAN": -1.9, "PBEsol": -2.29, "LDA": -2.79}, {"member": "HfO2", "r²SCAN+rVV10": -2.15, "r²SCAN": -1.72, "PBEsol": -2.05, "LDA": -2.4}, {"member": "ZrO2", "r²SCAN+rVV10": -2.81, "r²SCAN": -2.15, "PBEsol": -2.62, "LDA": -3.27}], "agreement": {"margin": 0.05, "all methods": {"on_each_member's_sign": {"agree": 3, "disagree": 0}, "on_each_pair's_order": {"agree": 3, "disagree": 0}}, "r²SCAN against r²SCAN+rVV10": {"on_each_member's_sign": {"agree": 3, "disagree": 0}, "on_each_pair's_order": {"agree": 3, "disagree": 0}, "mean_difference": 0.543, "mean_absolute_difference_as_percent_of_the_mean_size": 22.0, "mean_absolute_difference_in_changes_between_members_as_percent_of_their_mean_size": 34.8}, "PBEsol against r²SCAN+rVV10": {"on_each_member's_sign": {"agree": 3, "disagree": 0}, "on_each_pair's_order": {"agree": 3, "disagree": 0}, "mean_difference": 0.147, "mean_absolute_difference_as_percent_of_the_mean_size": 5.9, "mean_absolute_difference_in_changes_between_members_as_percent_of_their_mean_size": 13.6}, "LDA against r²SCAN+rVV10": {"on_each_member's_sign": {"agree": 3, "disagree": 0}, "on_each_pair's_order": {"agree": 3, "disagree": 0}, "mean_difference": -0.353, "mean_absolute_difference_as_percent_of_the_mean_size": 14.3, "mean_absolute_difference_in_changes_between_members_as_percent_of_their_mean_size": 31.8}}}, {"quantity": "the tetragonal phase's static permittivity normal to the film, with its fourfold axis in the film's plane", "methods_and_checks": ["DFT, for one domain at 0 K, from structures that the learned potential PET-MAD proposed. Each functional has its own relaxations. Against measurements, the static permittivity of stress-free cells in r²SCAN+rVV10 had errors of −31 to +145% (8 values) in HfO2 and its alloys and −11 to +27% (6 values) in ZrO2 and its alloys."], "members": [{"member": "Hf0.5Zr0.5O2", "r²SCAN+rVV10": 53.6, "r²SCAN": 64.6, "PBEsol": 56.4, "LDA": 42.8}, {"member": "ZrO2", "r²SCAN+rVV10": 49.2, "r²SCAN": 56.3, "PBEsol": 51.5, "LDA": 41.3}], "agreement": {"margin": 0.4, "all methods": {"on_each_member's_sign": {"agree": 2, "disagree": 0}, "on_each_pair's_order": {"agree": 1, "disagree": 0}}, "r²SCAN against r²SCAN+rVV10": {"on_each_member's_sign": {"agree": 2, "disagree": 0}, "on_each_pair's_order": {"agree": 1, "disagree": 0}, "mean_difference": 9.05, "mean_absolute_difference_as_percent_of_the_mean_size": 17.6, "mean_absolute_difference_in_changes_between_members_as_percent_of_their_mean_size": 88.6}, "PBEsol against r²SCAN+rVV10": {"on_each_member's_sign": {"agree": 2, "disagree": 0}, "on_each_pair's_order": {"agree": 1, "disagree": 0}, "mean_difference": 2.55, "mean_absolute_difference_as_percent_of_the_mean_size": 5.0, "mean_absolute_difference_in_changes_between_members_as_percent_of_their_mean_size": 11.4}, "LDA against r²SCAN+rVV10": {"on_each_member's_sign": {"agree": 2, "disagree": 0}, "on_each_pair's_order": {"agree": 1, "disagree": 0}, "mean_difference": -9.35, "mean_absolute_difference_as_percent_of_the_mean_size": 18.2, "mean_absolute_difference_in_changes_between_members_as_percent_of_their_mean_size": 65.9}}}, {"quantity": "the monoclinic phase's static permittivity normal to the film, with its long axis (when stress-free) along the film's normal and its twofold axis in the film's plane", "methods_and_checks": ["DFT, for one domain at 0 K, from structures that the learned potential PET-MAD proposed. Each functional has its own relaxations. Against measurements, the static permittivity of stress-free cells in r²SCAN+rVV10 had errors of −31 to +145% (8 values) in HfO2 and its alloys and −11 to +27% (6 values) in ZrO2 and its alloys."], "members": [{"member": "Hf0.5Zr0.5O2", "r²SCAN+rVV10": 16.1, "r²SCAN": 16.3, "PBEsol": 16.6, "LDA": 15.8}, {"member": "HfO2", "r²SCAN+rVV10": 15.3, "r²SCAN": 15.5, "PBEsol": 15.9, "LDA": 15.2}, {"member": "ZrO2", "r²SCAN+rVV10": 16.9, "r²SCAN": 17.1, "PBEsol": 17.4, "LDA": 16.6}], "agreement": {"margin": 0.2, "all methods": {"on_each_member's_sign": {"agree": 3, "disagree": 0}, "on_each_pair's_order": {"agree": 3, "disagree": 0}}, "r²SCAN against r²SCAN+rVV10": {"on_each_member's_sign": {"agree": 3, "disagree": 0}, "on_each_pair's_order": {"agree": 3, "disagree": 0}, "mean_difference": 0.2, "mean_absolute_difference_as_percent_of_the_mean_size": 1.2, "mean_absolute_difference_in_changes_between_members_as_percent_of_their_mean_size": 0.0}, "PBEsol against r²SCAN+rVV10": {"on_each_member's_sign": {"agree": 3, "disagree": 0}, "on_each_pair's_order": {"agree": 3, "disagree": 0}, "mean_difference": 0.533, "mean_absolute_difference_as_percent_of_the_mean_size": 3.3, "mean_absolute_difference_in_changes_between_members_as_percent_of_their_mean_size": 6.2}, "LDA against r²SCAN+rVV10": {"on_each_member's_sign": {"agree": 3, "disagree": 0}, "on_each_pair's_order": {"agree": 3, "disagree": 0}, "mean_difference": -0.233, "mean_absolute_difference_as_percent_of_the_mean_size": 1.4, "mean_absolute_difference_in_changes_between_members_as_percent_of_their_mean_size": 12.5}}}]}